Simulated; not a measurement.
{"series": "H beside an impurity on one Zn site of amorphous InGaZn₄O₇ (at Zn45) in a stack of amorphous Al₂O₃ on amorphous InGaZn₄O₇, by the impurity", "what_changes": "the impurity", "about": "These values are gathered from the members' own records, and the series may have further members that aren't given here. A pair of members is compared in the methods that have both. The methods disagree on it if two put it in opposite orders, each by more than any stated margin, and it's otherwise too close to tell if one is within that margin. Signs are counted likewise. A percentage is null where the mean size is within the margin. Agreement between methods doesn't show that they're right.", "quantities": [{"quantity": "the binding energy against the free atoms or radicals, in eV, with the Fermi level at mid-gap in amorphous InGaZn₄O₇", "methods_and_checks": ["Plane-wave PAW DFT, with waves that fade out about a cutoff of 510 eV and end at 561, the one k-point (¼, ¼, ¼) and 0.01 eV of Gaussian smearing. The meta-GGA r²SCAN and the screened hybrid HSE06 each relaxed all the atoms, at a fixed lattice. The learned potential PET-MAD proposed the forms. Each defect is in its lowest held charge, and a group such as OH is whole unless a note says otherwise. A layer's band edges are calculated apart, in the same functional on a k-mesh, and lined up by the potential at its inner atoms. They are the bulk material's, and lack a thin layer's confinement, though a monolayer's are those of the lone sheet. A crystal's have r²SCAN's shift from spin–orbit coupling, which nothing else has, and a glass's lie in the tails of its bands. Against 10 measured activation energies of H₂'s reaction with dangling bonds and of the H's loss, with zero-point terms, HSE06 was 0.35 eV off on average (16% of their size). That missed our marks, but beat predicting no change between like cases. The others' mean misses were: HISS 0.36 eV (17%), r²SCAN 0.39 eV (18%). At the Si and Ge of a channel, its barriers counted from H₂ in the gas were on average 0.33 eV too low (21%), and its energies to free an H atom 0.48 eV too high (18%). Some of the measured barriers count from H₂ dissolved in the oxide, which could move that first error by 0.1 eV (6%) either way. Those are all in Si, SiGe, SiC or SiO₂, and no other material's, passivant's or step's energy was checked. r²SCAN's anharmonic X–H stretches were on average 2.6% from 12 measured ones, some of them on free surfaces. That failed our check, as it did no better between like cases than predicting no change. Against 10 measured levels of dangling bonds at Si and SiC under SiO₂, HSE06 was 0.58 eV off on average (28% of the gap). That failed our check, as it did no better between like cases than predicting no change. On Si its +1/0 levels were on average 0.31 eV too low (28%), and its 0/−1 levels 0.13 eV too high (12%). On SiC those of a C adatom over a second-layer C, which may not be the measured centre, were 2.01 eV too high (62%). Against 46 measured levels of main-group defects in bulk crystals, placed in the middle of such stacks' channels, HSE06 gave a value for 43, and was 0.13 eV off on average (7% of the gap). That missed our marks, but beat predicting no change between like cases. Against 24 measured levels of transition metals placed likewise, HSE06 was 0.18 eV off on average (13% of the gap). That passed our check. Against 9 measured levels in insulators, which are less surely assigned, HSE06 gave a value for 7, and was 0.54 eV off on average (8% of the insulator's calculated gap), mostly too low. That missed our marks, but beat predicting no change between like cases. Against 36 measured valence offsets at insulators, HSE06 was 0.73 eV off on average (36% of their size), mostly too low. That missed our marks, but beat predicting no change between like cases. HSE06's isotropic hyperfine couplings were a median of 22% from 9 measured ones. That missed our marks, but beat predicting no change between like cases."], "members": [{"member": "Al", "note": "At mid-gap HSE06 has the charge +1 when bare, and +2 with the passivant.", "HSE06": 3.75, "HISS": 3.76, "r²SCAN": 3.51}, {"member": "Ge", "note": "At mid-gap HSE06 has the charge +2 when bare, and +3 with the passivant. With the passivant: In HSE06 these atoms have left their sites in the clean stack, by up to 1.5 Å: in charge +2 and +1, O142. The energies and levels of such a charge include that rearrangement. With the passivant: In charge +3 the atoms ended in different forms in HSE06 and r²SCAN, so part of their difference is one of structure.", "HSE06": 2.93, "HISS": 3.0, "r²SCAN": 2.66}, {"member": "Hf", "note": "At mid-gap HSE06 has the charge +2 when bare, and +3 with the passivant. With the passivant: In charge +2 the atoms ended in different forms in HSE06 and r²SCAN, so part of their difference is one of structure.", "HSE06": 3.43, "HISS": 3.43, "r²SCAN": 3.16}, {"member": "Mg", "note": "At mid-gap HSE06 has the charge 0 when bare, and +1 with the passivant.", "HSE06": 3.94, "HISS": 3.96, "r²SCAN": 3.69}, {"member": "Si", "note": "At mid-gap HSE06 has the charge +2 when bare, and +3 with the passivant. With the passivant: In HSE06 these atoms have left their sites in the clean stack, by up to 1.5 Å: in charge +3, Zn61. The energies and levels of such a charge include that rearrangement. With the passivant: In charge +2 the atoms ended in different forms in HSE06 and r²SCAN, so part of their difference is one of structure.", "HSE06": 3.44, "HISS": 3.43, "r²SCAN": 3.23}, {"member": "Sn", "note": "At mid-gap HSE06 has the charge +2 when bare, and +3 with the passivant.", "HSE06": 3.45, "HISS": 3.46, "r²SCAN": 3.2}, {"member": "Ti", "note": "At mid-gap HSE06 has the charge +2 when bare, and +3 with the passivant. With the passivant: In HSE06 these atoms have left their sites in the clean stack, by up to 1.5 Å: in charge +3 and +2, Zn61; in charge +1, O138. The energies and levels of such a charge include that rearrangement. ", "HSE06": 3.45, "HISS": 3.44, "r²SCAN": 3.24}, {"member": "W", "note": "At mid-gap HSE06 has the charge +4 when bare, and +5 with the passivant. With the passivant: In HSE06 these atoms have left their sites in the clean stack, by up to 1.6 Å: in charge +5, O118. The energies and levels of such a charge include that rearrangement. With the passivant: In HSE06 the far atoms' potential fits the model of charge +5 poorly, so its correction is less sure.", "HSE06": 3.59, "HISS": 3.77, "r²SCAN": 3.32}], "agreement": {"margin": 0.05, "all methods": {"on_each_member's_sign": {"agree": 8, "disagree": 0}, "on_each_pair's_order": {"agree": 21, "disagree": 0, "too_close_to_tell": 7}}, "HISS against HSE06": {"on_each_member's_sign": {"agree": 8, "disagree": 0}, "on_each_pair's_order": {"agree": 21, "disagree": 0, "too_close_to_tell": 7}, "mean_difference": 0.0337, "mean_absolute_difference_as_percent_of_the_mean_size": 1.1, "mean_absolute_difference_in_changes_between_members_as_percent_of_their_mean_size": 19.6}, "r²SCAN against HSE06": {"on_each_member's_sign": {"agree": 8, "disagree": 0}, "on_each_pair's_order": {"agree": 22, "disagree": 0, "too_close_to_tell": 6}, "mean_difference": -0.246, "mean_absolute_difference_as_percent_of_the_mean_size": 7.0, "mean_absolute_difference_in_changes_between_members_as_percent_of_their_mean_size": 8.9}}}, {"quantity": "the energy that passivation takes up, in eV, with atoms exchanged with their elements and the Fermi level at mid-gap in amorphous InGaZn₄O₇", "methods_and_checks": ["Plane-wave PAW DFT, with waves that fade out about a cutoff of 510 eV and end at 561, the one k-point (¼, ¼, ¼) and 0.01 eV of Gaussian smearing. The meta-GGA r²SCAN and the screened hybrid HSE06 each relaxed all the atoms, at a fixed lattice. The learned potential PET-MAD proposed the forms. Each defect is in its lowest held charge, and a group such as OH is whole unless a note says otherwise. A layer's band edges are calculated apart, in the same functional on a k-mesh, and lined up by the potential at its inner atoms. They are the bulk material's, and lack a thin layer's confinement, though a monolayer's are those of the lone sheet. A crystal's have r²SCAN's shift from spin–orbit coupling, which nothing else has, and a glass's lie in the tails of its bands. Against 10 measured activation energies of H₂'s reaction with dangling bonds and of the H's loss, with zero-point terms, HSE06 was 0.35 eV off on average (16% of their size). That missed our marks, but beat predicting no change between like cases. The others' mean misses were: HISS 0.36 eV (17%), r²SCAN 0.39 eV (18%). At the Si and Ge of a channel, its barriers counted from H₂ in the gas were on average 0.33 eV too low (21%), and its energies to free an H atom 0.48 eV too high (18%). Some of the measured barriers count from H₂ dissolved in the oxide, which could move that first error by 0.1 eV (6%) either way. Those are all in Si, SiGe, SiC or SiO₂, and no other material's, passivant's or step's energy was checked. r²SCAN's anharmonic X–H stretches were on average 2.6% from 12 measured ones, some of them on free surfaces. That failed our check, as it did no better between like cases than predicting no change. Against 10 measured levels of dangling bonds at Si and SiC under SiO₂, HSE06 was 0.58 eV off on average (28% of the gap). That failed our check, as it did no better between like cases than predicting no change. On Si its +1/0 levels were on average 0.31 eV too low (28%), and its 0/−1 levels 0.13 eV too high (12%). On SiC those of a C adatom over a second-layer C, which may not be the measured centre, were 2.01 eV too high (62%). Against 46 measured levels of main-group defects in bulk crystals, placed in the middle of such stacks' channels, HSE06 gave a value for 43, and was 0.13 eV off on average (7% of the gap). That missed our marks, but beat predicting no change between like cases. Against 24 measured levels of transition metals placed likewise, HSE06 was 0.18 eV off on average (13% of the gap). That passed our check. Against 9 measured levels in insulators, which are less surely assigned, HSE06 gave a value for 7, and was 0.54 eV off on average (8% of the insulator's calculated gap), mostly too low. That missed our marks, but beat predicting no change between like cases. Against 36 measured valence offsets at insulators, HSE06 was 0.73 eV off on average (36% of their size), mostly too low. That missed our marks, but beat predicting no change between like cases. HSE06's isotropic hyperfine couplings were a median of 22% from 9 measured ones. That missed our marks, but beat predicting no change between like cases."], "members": [{"member": "Al", "note": "At mid-gap HSE06 has the charge +1 when bare, and +2 with the passivant.", "HSE06": -1.49, "HISS": -1.5, "r²SCAN": -1.17}, {"member": "Ge", "note": "At mid-gap HSE06 has the charge +2 when bare, and +3 with the passivant. With the passivant: In HSE06 these atoms have left their sites in the clean stack, by up to 1.5 Å: in charge +2 and +1, O142. The energies and levels of such a charge include that rearrangement. With the passivant: In charge +3 the atoms ended in different forms in HSE06 and r²SCAN, so part of their difference is one of structure."}, {"member": "Hf", "note": "At mid-gap HSE06 has the charge +2 when bare, and +3 with the passivant. With the passivant: In charge +2 the atoms ended in different forms in HSE06 and r²SCAN, so part of their difference is one of structure.", "HSE06": -1.16, "HISS": -1.17, "r²SCAN": -0.83}, {"member": "Mg", "note": "At mid-gap HSE06 has the charge 0 when bare, and +1 with the passivant.", "HSE06": -1.67, "HISS": -1.7, "r²SCAN": -1.35}, {"member": "Si", "note": "At mid-gap HSE06 has the charge +2 when bare, and +3 with the passivant. With the passivant: In HSE06 these atoms have left their sites in the clean stack, by up to 1.5 Å: in charge +3, Zn61. The energies and levels of such a charge include that rearrangement. With the passivant: In charge +2 the atoms ended in different forms in HSE06 and r²SCAN, so part of their difference is one of structure.", "HSE06": -1.17, "HISS": -1.17, "r²SCAN": -0.9}, {"member": "Sn", "note": "At mid-gap HSE06 has the charge +2 when bare, and +3 with the passivant."}, {"member": "Ti", "note": "At mid-gap HSE06 has the charge +2 when bare, and +3 with the passivant. With the passivant: In HSE06 these atoms have left their sites in the clean stack, by up to 1.5 Å: in charge +3 and +2, Zn61; in charge +1, O138. The energies and levels of such a charge include that rearrangement. ", "HISS": -1.18, "r²SCAN": -0.9}, {"member": "W", "note": "At mid-gap HSE06 has the charge +4 when bare, and +5 with the passivant. With the passivant: In HSE06 these atoms have left their sites in the clean stack, by up to 1.6 Å: in charge +5, O118. The energies and levels of such a charge include that rearrangement. With the passivant: In HSE06 the far atoms' potential fits the model of charge +5 poorly, so its correction is less sure.", "HSE06": -1.32, "HISS": -1.51, "r²SCAN": -0.98}]}, {"quantity": "the level +3/+2 with the passivant, in eV over the valence edge of amorphous InGaZn₄O₇", "methods_and_checks": ["Plane-wave PAW DFT, with waves that fade out about a cutoff of 510 eV and end at 561, the one k-point (¼, ¼, ¼) and 0.01 eV of Gaussian smearing. The meta-GGA r²SCAN and the screened hybrid HSE06 each relaxed all the atoms, at a fixed lattice. The learned potential PET-MAD proposed the forms. Each defect is in its lowest held charge, and a group such as OH is whole unless a note says otherwise. A layer's band edges are calculated apart, in the same functional on a k-mesh, and lined up by the potential at its inner atoms. They are the bulk material's, and lack a thin layer's confinement, though a monolayer's are those of the lone sheet. A crystal's have r²SCAN's shift from spin–orbit coupling, which nothing else has, and a glass's lie in the tails of its bands. Against 10 measured activation energies of H₂'s reaction with dangling bonds and of the H's loss, with zero-point terms, HSE06 was 0.35 eV off on average (16% of their size). That missed our marks, but beat predicting no change between like cases. The others' mean misses were: HISS 0.36 eV (17%), r²SCAN 0.39 eV (18%). At the Si and Ge of a channel, its barriers counted from H₂ in the gas were on average 0.33 eV too low (21%), and its energies to free an H atom 0.48 eV too high (18%). Some of the measured barriers count from H₂ dissolved in the oxide, which could move that first error by 0.1 eV (6%) either way. Those are all in Si, SiGe, SiC or SiO₂, and no other material's, passivant's or step's energy was checked. r²SCAN's anharmonic X–H stretches were on average 2.6% from 12 measured ones, some of them on free surfaces. That failed our check, as it did no better between like cases than predicting no change. Against 10 measured levels of dangling bonds at Si and SiC under SiO₂, HSE06 was 0.58 eV off on average (28% of the gap). That failed our check, as it did no better between like cases than predicting no change. On Si its +1/0 levels were on average 0.31 eV too low (28%), and its 0/−1 levels 0.13 eV too high (12%). On SiC those of a C adatom over a second-layer C, which may not be the measured centre, were 2.01 eV too high (62%). Against 46 measured levels of main-group defects in bulk crystals, placed in the middle of such stacks' channels, HSE06 gave a value for 43, and was 0.13 eV off on average (7% of the gap). That missed our marks, but beat predicting no change between like cases. Against 24 measured levels of transition metals placed likewise, HSE06 was 0.18 eV off on average (13% of the gap). That passed our check. Against 9 measured levels in insulators, which are less surely assigned, HSE06 gave a value for 7, and was 0.54 eV off on average (8% of the insulator's calculated gap), mostly too low. That missed our marks, but beat predicting no change between like cases. Against 36 measured valence offsets at insulators, HSE06 was 0.73 eV off on average (36% of their size), mostly too low. That missed our marks, but beat predicting no change between like cases. HSE06's isotropic hyperfine couplings were a median of 22% from 9 measured ones. That missed our marks, but beat predicting no change between like cases."], "members": [{"member": "Ge", "note": "In HSE06 these two charges are never the lowest together. With the passivant: In HSE06 these atoms have left their sites in the clean stack, by up to 1.5 Å: in charge +2 and +1, O142. The energies and levels of such a charge include that rearrangement. With the passivant: In charge +3 the atoms ended in different forms in HSE06 and r²SCAN, so part of their difference is one of structure.", "HSE06": 3.05, "HISS": 3.65, "TASK": 2.3, "r²SCAN": 2.07}, {"member": "Hf", "note": "In HSE06 these two charges are never the lowest together. With the passivant: In charge +2 the atoms ended in different forms in HSE06 and r²SCAN, so part of their difference is one of structure.", "HSE06": 2.64, "HISS": 3.21, "TASK": 2.23, "r²SCAN": 3.85}, {"member": "Si", "note": "In HSE06 these two charges are never the lowest together. With the passivant: In HSE06 these atoms have left their sites in the clean stack, by up to 1.5 Å: in charge +3, Zn61. The energies and levels of such a charge include that rearrangement. With the passivant: In charge +2 the atoms ended in different forms in HSE06 and r²SCAN, so part of their difference is one of structure.", "HSE06": 2.86, "HISS": 3.22, "TASK": 3.1, "r²SCAN": 3.61}, {"member": "Sn", "note": "In HSE06 these two charges are never the lowest together.", "HSE06": 3.04, "HISS": 3.64, "TASK": 2.65}, {"member": "Ti", "note": "In HSE06 these two charges are never the lowest together. With the passivant: In HSE06 these atoms have left their sites in the clean stack, by up to 1.5 Å: in charge +3 and +2, Zn61; in charge +1, O138. The energies and levels of such a charge include that rearrangement. ", "HSE06": 2.66, "HISS": 2.75, "TASK": 2.19}], "agreement": {"margin": 0.05, "HISS against HSE06": {"on_each_member's_sign": {"agree": 5, "disagree": 0}, "on_each_pair's_order": {"agree": 7, "disagree": 0, "too_close_to_tell": 3}, "mean_difference": 0.444, "mean_absolute_difference_as_percent_of_the_mean_size": 15.6, "mean_absolute_difference_in_changes_between_members_as_percent_of_their_mean_size": 105.0}, "TASK against HSE06": {"on_each_member's_sign": {"agree": 5, "disagree": 0}, "on_each_pair's_order": {"agree": 6, "disagree": 2, "too_close_to_tell": 2}, "mean_difference": -0.356, "mean_absolute_difference_as_percent_of_the_mean_size": 15.9, "mean_absolute_difference_in_changes_between_members_as_percent_of_their_mean_size": 171.7}, "r²SCAN against HSE06": {"on_each_member's_sign": {"agree": 3, "disagree": 0}, "on_each_pair's_order": {"agree": 0, "disagree": 3}, "mean_difference": 0.327, "mean_absolute_difference_as_percent_of_the_mean_size": 34.4, "mean_absolute_difference_in_changes_between_members_as_percent_of_their_mean_size": 534.1}}}, {"quantity": "the level +3/+1 with the passivant, in eV over the valence edge of amorphous InGaZn₄O₇", "methods_and_checks": ["Plane-wave PAW DFT, with waves that fade out about a cutoff of 510 eV and end at 561, the one k-point (¼, ¼, ¼) and 0.01 eV of Gaussian smearing. The meta-GGA r²SCAN and the screened hybrid HSE06 each relaxed all the atoms, at a fixed lattice. The learned potential PET-MAD proposed the forms. Each defect is in its lowest held charge, and a group such as OH is whole unless a note says otherwise. A layer's band edges are calculated apart, in the same functional on a k-mesh, and lined up by the potential at its inner atoms. They are the bulk material's, and lack a thin layer's confinement, though a monolayer's are those of the lone sheet. A crystal's have r²SCAN's shift from spin–orbit coupling, which nothing else has, and a glass's lie in the tails of its bands. Against 10 measured activation energies of H₂'s reaction with dangling bonds and of the H's loss, with zero-point terms, HSE06 was 0.35 eV off on average (16% of their size). That missed our marks, but beat predicting no change between like cases. The others' mean misses were: HISS 0.36 eV (17%), r²SCAN 0.39 eV (18%). At the Si and Ge of a channel, its barriers counted from H₂ in the gas were on average 0.33 eV too low (21%), and its energies to free an H atom 0.48 eV too high (18%). Some of the measured barriers count from H₂ dissolved in the oxide, which could move that first error by 0.1 eV (6%) either way. Those are all in Si, SiGe, SiC or SiO₂, and no other material's, passivant's or step's energy was checked. r²SCAN's anharmonic X–H stretches were on average 2.6% from 12 measured ones, some of them on free surfaces. That failed our check, as it did no better between like cases than predicting no change. Against 10 measured levels of dangling bonds at Si and SiC under SiO₂, HSE06 was 0.58 eV off on average (28% of the gap). That failed our check, as it did no better between like cases than predicting no change. On Si its +1/0 levels were on average 0.31 eV too low (28%), and its 0/−1 levels 0.13 eV too high (12%). On SiC those of a C adatom over a second-layer C, which may not be the measured centre, were 2.01 eV too high (62%). Against 46 measured levels of main-group defects in bulk crystals, placed in the middle of such stacks' channels, HSE06 gave a value for 43, and was 0.13 eV off on average (7% of the gap). That missed our marks, but beat predicting no change between like cases. Against 24 measured levels of transition metals placed likewise, HSE06 was 0.18 eV off on average (13% of the gap). That passed our check. Against 9 measured levels in insulators, which are less surely assigned, HSE06 gave a value for 7, and was 0.54 eV off on average (8% of the insulator's calculated gap), mostly too low. That missed our marks, but beat predicting no change between like cases. Against 36 measured valence offsets at insulators, HSE06 was 0.73 eV off on average (36% of their size), mostly too low. That missed our marks, but beat predicting no change between like cases. HSE06's isotropic hyperfine couplings were a median of 22% from 9 measured ones. That missed our marks, but beat predicting no change between like cases."], "members": [{"member": "Ge", "note": "With the passivant: In HSE06 these atoms have left their sites in the clean stack, by up to 1.5 Å: in charge +2 and +1, O142. The energies and levels of such a charge include that rearrangement. With the passivant: In charge +3 the atoms ended in different forms in HSE06 and r²SCAN, so part of their difference is one of structure.", "HSE06": 2.2, "HISS": 2.73, "TASK": 1.47, "r²SCAN": 1.35}, {"member": "Hf", "note": "With the passivant: In charge +2 the atoms ended in different forms in HSE06 and r²SCAN, so part of their difference is one of structure.", "HSE06": 2.26, "HISS": 2.75, "TASK": 1.7, "r²SCAN": 1.42}, {"member": "Si", "note": "With the passivant: In HSE06 these atoms have left their sites in the clean stack, by up to 1.5 Å: in charge +3, Zn61. The energies and levels of such a charge include that rearrangement. With the passivant: In charge +2 the atoms ended in different forms in HSE06 and r²SCAN, so part of their difference is one of structure.", "HSE06": 2.38, "HISS": 2.81, "TASK": 2.05, "r²SCAN": 1.6}, {"member": "Sn", "HSE06": 2.6, "HISS": 3.16, "TASK": 2.04, "r²SCAN": 1.71}, {"member": "Ti", "note": "With the passivant: In HSE06 these atoms have left their sites in the clean stack, by up to 1.5 Å: in charge +3 and +2, Zn61; in charge +1, O138. The energies and levels of such a charge include that rearrangement. ", "HSE06": 2.5, "HISS": 3.06, "TASK": 2.0, "r²SCAN": 1.65}], "agreement": {"margin": 0.05, "HISS against HSE06": {"on_each_member's_sign": {"agree": 5, "disagree": 0}, "on_each_pair's_order": {"agree": 9, "disagree": 0, "too_close_to_tell": 1}, "mean_difference": 0.514, "mean_absolute_difference_as_percent_of_the_mean_size": 21.5, "mean_absolute_difference_in_changes_between_members_as_percent_of_their_mean_size": 31.7}, "TASK against HSE06": {"on_each_member's_sign": {"agree": 5, "disagree": 0}, "on_each_pair's_order": {"agree": 7, "disagree": 0, "too_close_to_tell": 3}, "mean_difference": -0.536, "mean_absolute_difference_as_percent_of_the_mean_size": 22.4, "mean_absolute_difference_in_changes_between_members_as_percent_of_their_mean_size": 82.7}, "r²SCAN against HSE06": {"on_each_member's_sign": {"agree": 5, "disagree": 0}, "on_each_pair's_order": {"agree": 9, "disagree": 0, "too_close_to_tell": 1}, "mean_difference": -0.842, "mean_absolute_difference_as_percent_of_the_mean_size": 35.3, "mean_absolute_difference_in_changes_between_members_as_percent_of_their_mean_size": 22.1}}}, {"quantity": "the level +2/+1 with the passivant, in eV over the valence edge of amorphous InGaZn₄O₇", "methods_and_checks": ["Plane-wave PAW DFT, with waves that fade out about a cutoff of 510 eV and end at 561, the one k-point (¼, ¼, ¼) and 0.01 eV of Gaussian smearing. The meta-GGA r²SCAN and the screened hybrid HSE06 each relaxed all the atoms, at a fixed lattice. The learned potential PET-MAD proposed the forms. Each defect is in its lowest held charge, and a group such as OH is whole unless a note says otherwise. A layer's band edges are calculated apart, in the same functional on a k-mesh, and lined up by the potential at its inner atoms. They are the bulk material's, and lack a thin layer's confinement, though a monolayer's are those of the lone sheet. A crystal's have r²SCAN's shift from spin–orbit coupling, which nothing else has, and a glass's lie in the tails of its bands. Against 10 measured activation energies of H₂'s reaction with dangling bonds and of the H's loss, with zero-point terms, HSE06 was 0.35 eV off on average (16% of their size). That missed our marks, but beat predicting no change between like cases. The others' mean misses were: HISS 0.36 eV (17%), r²SCAN 0.39 eV (18%). At the Si and Ge of a channel, its barriers counted from H₂ in the gas were on average 0.33 eV too low (21%), and its energies to free an H atom 0.48 eV too high (18%). Some of the measured barriers count from H₂ dissolved in the oxide, which could move that first error by 0.1 eV (6%) either way. Those are all in Si, SiGe, SiC or SiO₂, and no other material's, passivant's or step's energy was checked. r²SCAN's anharmonic X–H stretches were on average 2.6% from 12 measured ones, some of them on free surfaces. That failed our check, as it did no better between like cases than predicting no change. Against 10 measured levels of dangling bonds at Si and SiC under SiO₂, HSE06 was 0.58 eV off on average (28% of the gap). That failed our check, as it did no better between like cases than predicting no change. On Si its +1/0 levels were on average 0.31 eV too low (28%), and its 0/−1 levels 0.13 eV too high (12%). On SiC those of a C adatom over a second-layer C, which may not be the measured centre, were 2.01 eV too high (62%). Against 46 measured levels of main-group defects in bulk crystals, placed in the middle of such stacks' channels, HSE06 gave a value for 43, and was 0.13 eV off on average (7% of the gap). That missed our marks, but beat predicting no change between like cases. Against 24 measured levels of transition metals placed likewise, HSE06 was 0.18 eV off on average (13% of the gap). That passed our check. Against 9 measured levels in insulators, which are less surely assigned, HSE06 gave a value for 7, and was 0.54 eV off on average (8% of the insulator's calculated gap), mostly too low. That missed our marks, but beat predicting no change between like cases. Against 36 measured valence offsets at insulators, HSE06 was 0.73 eV off on average (36% of their size), mostly too low. That missed our marks, but beat predicting no change between like cases. HSE06's isotropic hyperfine couplings were a median of 22% from 9 measured ones. That missed our marks, but beat predicting no change between like cases."], "members": [{"member": "Ge", "note": "In HSE06 these two charges are never the lowest together. With the passivant: In HSE06 these atoms have left their sites in the clean stack, by up to 1.5 Å: in charge +2 and +1, O142. The energies and levels of such a charge include that rearrangement. With the passivant: In charge +3 the atoms ended in different forms in HSE06 and r²SCAN, so part of their difference is one of structure.", "HSE06": 1.35, "HISS": 1.81, "TASK": 0.63, "r²SCAN": 0.63}, {"member": "Hf", "note": "In HSE06 these two charges are never the lowest together. With the passivant: In charge +2 the atoms ended in different forms in HSE06 and r²SCAN, so part of their difference is one of structure.", "HSE06": 1.87, "HISS": 2.28, "TASK": 1.16, "r²SCAN": -1.0}, {"member": "Si", "note": "In HSE06 these two charges are never the lowest together. With the passivant: In HSE06 these atoms have left their sites in the clean stack, by up to 1.5 Å: in charge +3, Zn61. The energies and levels of such a charge include that rearrangement. With the passivant: In charge +2 the atoms ended in different forms in HSE06 and r²SCAN, so part of their difference is one of structure.", "HSE06": 1.9, "HISS": 2.41, "TASK": 1.01, "r²SCAN": -0.41}, {"member": "Sn", "note": "In HSE06 these two charges are never the lowest together.", "HSE06": 2.17, "HISS": 2.67, "TASK": 1.43}, {"member": "Ti", "note": "In HSE06 these two charges are never the lowest together. With the passivant: In HSE06 these atoms have left their sites in the clean stack, by up to 1.5 Å: in charge +3 and +2, Zn61; in charge +1, O138. The energies and levels of such a charge include that rearrangement. ", "HSE06": 2.33, "HISS": 3.38, "TASK": 1.8}], "agreement": {"margin": 0.05, "HISS against HSE06": {"on_each_member's_sign": {"agree": 5, "disagree": 0}, "on_each_pair's_order": {"agree": 9, "disagree": 0, "too_close_to_tell": 1}, "mean_difference": 0.586, "mean_absolute_difference_as_percent_of_the_mean_size": 30.5, "mean_absolute_difference_in_changes_between_members_as_percent_of_their_mean_size": 58.8}, "TASK against HSE06": {"on_each_member's_sign": {"agree": 5, "disagree": 0}, "on_each_pair's_order": {"agree": 9, "disagree": 0, "too_close_to_tell": 1}, "mean_difference": -0.718, "mean_absolute_difference_as_percent_of_the_mean_size": 37.3, "mean_absolute_difference_in_changes_between_members_as_percent_of_their_mean_size": 33.2}, "r²SCAN against HSE06": {"on_each_member's_sign": {"agree": 1, "disagree": 2}, "on_each_pair's_order": {"agree": 0, "disagree": 2, "too_close_to_tell": 1}, "mean_difference": -1.97, "mean_absolute_difference_as_percent_of_the_mean_size": 115.2, "mean_absolute_difference_in_changes_between_members_as_percent_of_their_mean_size": 390.9}}}]}